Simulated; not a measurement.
{"formula": "Sm4N2S3", "space_group": "C2/m", "property": "vacancy", "of": {"defect": "N vacancy", "charge": 0}, "method": {"name": "r²SCAN supercell, relaxed in a fixed cell", "program": "our DFT code", "known_error": "In 25 pure metals the vacancy's energy was 0.3 eV from the measured one on average and up to 1.1 eV off, and five vacancies other than O's in compounds with a gap were 0.2 to 1.1 eV too low; no alloy or metallic compound was checked, and of magnetic compounds only two oxides, whose O vacancies were 0.3 and 0.9 eV too high."}, "notes": ["It is in a supercell of 63 atoms that repeats every 10.1 Å.", "The 4f electrons of Sm are held in the core, so a vacancy's electrons or holes can't change their number here. If they do in the real crystal, the vacancy takes less energy.", "In the compound the chemical potential of N is at most its element's, and wherever it is lower, the vacancy costs less by as much.", "This functional tends to spread electrons that may really be localised, with a distortion and a deep level, and no starting structure was made to localise a single one.", "Only the neutral defect was calculated, though in a crystal with a gap a charged one may cost less.", "The remaining notes are on the crystal's structure and ground state.", "Sm is calculated as trivalent, with its 4f electrons held in the core, so their moment and levels are left out. Its PAW file is pslibrary's, regenerated with an added f projector that was set by agreement with VASP.", "Sm's empty 4f level may really lie below the conduction band, and narrow the gap.", "The gap in r²SCAN is typically 20 to 30% too narrow, by our tests."], "caution": "Some of these results are doubtful; see the notes after them.", "values": {"formation_energy_with_its_atom_put_in_its_element_eV": 3.27, "the_same_with_no_atom_moved_eV": 3.95, "element_as": "N₂ molecules", "change_of_net_moment_without_4f_moments_muB": null}, "structure": {"cell": {"a": 13.246, "b": 3.927, "c": 10.137, "beta": 128.82}, "sites": [["Sm", "4i", 0.2439, 0, 0.3529], ["Sm", "4i", 0.4367, 0, 0.1441], ["N", "4i", 0.3543, 0, 0.6397], ["S", "2a", 0, 0, 0], ["S", "4i", 0.1698, 0, 0.781]], "relaxed_in": "r²SCAN", "starting_structure": "a measured one from the Crystallography Open Database"}, "ground_state": {"method": "r²SCAN", "program": "our DFT code", "energy_above_hull_meV_per_atom": 0, "magnetic_order_without_4f_moments": "none"}, "notes_on_the_results": {"notes": ["Relaxing moves the nearest atoms: 4 Sm by 0.10 to 0.24 Å outwards.", "It has no moment in this cell, where both spins share an odd number of electrons equally, though a lone vacancy would have at least one unpaired. The crystal's gap in r²SCAN is 1.56 eV, and the vacancy leaves 3.0 electrons in the conduction band or near it. Electrons or holes crowd the band of so small a cell, and an estimate of that, 0.03 eV, has been taken off the energy. Even so, the vacancy's energy can lie 0.5 eV from a lone one's.", "A learned potential (PET-OMat) gave DFT its first guess, and found no other low minimum by pushing the atoms around this vacancy.", "The remaining notes are on the crystal's structure and ground state.", "Learned potentials relaxed some other structures of this formula and put them higher, and DFT didn't calculate them, so one may still be lower."]}, "run_times": {"this_property": ["The learned potential PET-OMat, relaxations of a supercell with a vacancy (62 atoms, 1 defect position): 35 s on 16 vCPUs (Intel Xeon).", "Our DFT code, r²SCAN relaxation in a fixed cell, 2 runs (6 k-points, 5 steps): 39 s (63 atoms) and 51 s (62 atoms) on 16 vCPUs (Intel Xeon).", "Our DFT code, r²SCAN single point, 4 runs (62 atoms): from 25 s (6 k-points) to 52 s (6 k-points, spin-polarised) on 16 vCPUs (Intel Xeon), summing to 2.6 min.", "Our DFT code, r²SCAN single point, 2 runs (9 atoms): 8 s (42 k-points) and 13 s (84 k-points) on 4 vCPUs (Intel Xeon).", "Together these used 76 vCPU-minutes.", "Its runs, timed or not, include those on the perfect crystal, but not any shared ones behind its element's energy."]}}